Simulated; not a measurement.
{"formula": "Rb2TlPuO6", "space_group": "I4/mmm", "property": "magnetic ground state among collinear orders", "method": {"name": "r²SCAN", "program": "dft", "known_error": "On compounds of Ce, Yb and the actinides in our tests, it told rightly whether a magnet has a net moment or is an antiferromagnet in 29 of 41, and gave moments to 30 of 43 that have no magnetic order."}, "notes": ["The moments are spins alone, and a site's is that within a sphere whose radius is about 0.4 of its atom's shortest bond.", "A label such as O2 counts that element's sites, in the structure's order.", "The values with spin–orbit coupling rest on a further run, with no atom moved and the spins started along c. All the others leave it out. A small change in an actinide's spin doesn't show that the coupling matters little.", "A partly filled 5f shell has several states in r²SCAN, and a calculation can end in one that is up to 0.1 eV per atom above the lowest, with another gap and another ranking of the magnetic orders.", "The moments on plutonium are the spins alone, without the orbital moment, which opposes the spin and is usually as large or larger. The real moments on plutonium, and their order, may be quite different, or they may vanish.", "r²SCAN puts the filled 5f levels of plutonium too high and the empty ones too low, so the real gap may be much wider than r²SCAN's, as it was by 1.5 to 2 eV in our tests of three dioxides.", "With spin–orbit coupling a gap in r²SCAN is usually too narrow, so it needn't be nearer the real one than the gap without."], "caution": "Some of these results are doubtful; see the notes after them.", "structure": {"cell": {"a": 6.263, "c": 8.439}, "sites": [["Rb", "4d", 0, 0.5, 0.25], ["Tl", "2a", 0, 0, 0], ["Pu", "2b", 0, 0, 0.5], ["O", "4e", 0, 0, 0.2371], ["O", "8h", 0.285, 0.285, 0]], "relaxed_in": "r²SCAN", "starting_structure": "a calculated one from the Alexandria database"}, "values": {"magnetic_order": "antiferromagnetic", "kind_of_order_is_decided_in_this_method": true, "net_moment_μB_per_formula_unit": 0.0, "site_moments_μB": {"Pu": [1.05, -1.05], "O2": [0.06, -0.06]}, "with_spin_orbit": {"sizes_of_spin_moments_μB": {"Pu": 0.96}}, "without_it_on_the_same_k_points": {"sizes_of_spin_moments_μB": {"Pu": 1.05}}, "list_of_orders": [{"order": "the ground state's order (spins opposed in all of the Pu–Pu pairs at 6.12 Å and none at 6.26 Å)", "energy_meV_per_magnetic_atom": -3.2}, {"order": "spins opposed in half of the Pu–Pu pairs at 6.12 Å and half at 6.26 Å", "energy_meV_per_magnetic_atom": -1.8}, {"order": "spins opposed in half of the Pu–Pu pairs at 6.12 Å and all at 6.26 Å", "energy_meV_per_magnetic_atom": -1.4}, {"order": "parallel spins", "energy_meV_per_magnetic_atom": 0}]}, "ground_state": {"method": "r²SCAN", "program": "dft", "energy_above_hull_meV_per_atom": 1}, "notes_on_the_results": {"notes": ["By their coarse meshes of k-points, the list's energies can be several meV off.", "Spins are opposed in all of the Pu–Pu pairs at 6.12 Å and in none at 6.26 Å. The spins form alternating (001) layers, 4.2 Å apart. With its spins parallel, the net moment is 1.00 μB per formula unit, which counts the spin outside the spheres too.", "This is the lowest state found from five collinear starts. The list's distances and energies, per Pu, are from rougher runs with fewer k-points, on the structure relaxed from parallel spins. With the full k-points, and relaxed only where that promised a gain, this state lies 3.4 meV per Pu below parallel spins. Relaxing this order promised next to no gain, so its structure is the one to which the parallel start relaxed. The list leaves out the state without moments, which lies at +684."]}}